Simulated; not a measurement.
{"formula": "CsAgPb2Cl7", "space_group": "I-4m2", "property": "plasma frequency and Fermi velocity", "method": {"name": "r²SCAN+rVV10", "program": "The DFT code and BoltzTraP2 26.3.1", "known_error": "In our tests on 28 metals, its plasma frequencies missed the measured ones by 13% in the median and were mostly too high, most of all in the magnets Fe and FeSn, at 1.7 and 2.6 times the measured."}, "notes": ["BoltzTraP2 interpolated the bands from 161 irreducible k-points. The sums over the Fermi surface are at 300 K, without spin–orbit coupling. The plasma frequency is Drude's, unscreened. All electrons are taken to have one mean free path λ, which isn't calculated. Correlations that make electrons heavier are left out."], "caution": "Some of these results are doubtful; see the notes after them.", "values": {"plasma_frequency_eV": 2.08, "rms_fermi_velocity_1e5_m_per_s": 3.94, "resistivity_times_mean_free_path_1e-16_ohm_m2": 48.7, "lowest_plasma_frequency_eV": 0.16, "highest_plasma_frequency_eV": 2.55, "resistivity_times_mean_free_path_along_best_axis_1e-16_ohm_m2": 32.5, "resistivity_times_mean_free_path_along_worst_axis_1e-16_ohm_m2": null}, "structure": {"cell": {"a": 5.466, "c": 21.901}, "sites": [["Cs", "2a", 0, 0, 0], ["Ag", "2c", 0, 0.5, 0.25], ["Pb", "4e", 0, 0, 0.3707], ["Cl", "2b", 0, 0, 0.5], ["Cl", "4e", 0, 0, 0.2459], ["Cl", "4f", 0, 0.5, 0.1217], ["Cl", "4f", 0, 0.5, 0.6131]], "relaxed_in": "r²SCAN+rVV10", "starting_structure": "a calculated one from the Alexandria database"}, "ground_state": {"method": "r²SCAN+rVV10", "program": "dft", "energy_above_hull_meV_per_atom": 109, "magnetic_order": "none"}, "notes_on_the_results": {"notes": ["The plasma frequency is 2.55 eV in the ab plane and 0.16 along c, with a root mean square of 2.08. On their own k-mesh, these sums have 0.32 states per eV and atom at the Fermi level.", "The resistivity times λ is 32.5 × 10⁻¹⁶ Ω m² in the ab plane and 8000 along c, with a harmonic mean of 48.7. A product of over 999 isn't given as a value, since it is only rough, and the k-mesh's noise can make it far too low.", "A plasma frequency under 0.2 eV may be mostly the k-mesh's noise.", "The remaining notes are on the crystal's structure and ground state.", "The ground state's Fermi level lies about 0.8 eV below a gap of about 2.6 eV, with 1 hole between them for every 11 atoms.", "In our runs, under 1% of the halogen-rich crystals that began from a measured structure were metals without moments. So the real crystal may distort, split its valences or take moments, and have a gap, though HSE06 seldom opened one in such a metal's own structure."]}, "run_times": {"this_property": ["r²SCAN+rVV10 single point with band energies, 5 runs (11 atoms, 147 k-points): from 8 s (bands at 30 k-points) to 60 s (bands at 320 k-points) on 16 vCPUs, summing to 2.8 min.", "BoltzTraP2, band interpolation and Boltzmann transport, 3 runs (11 atoms, 3 bands): from 2 s (30 irreducible k-points) to 3 s (161 irreducible k-points) on 4 vCPUs (AMD EPYC), summing to 7 s.", "Together these used 45 vCPU-minutes."]}}